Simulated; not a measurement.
{"formula": "Ca5Ge3", "space_group": "I4/mcm", "property": "Seebeck coefficient against doping and temperature", "of": {"carriers": "holes"}, "method": {"name": "Boltzmann equation at a constant relaxation time, on r²SCAN's bands with spin–orbit coupling", "program": "The DFT code and BoltzTraP2 26.3.1", "known_error": "In our tests on six undoped semimetals at 300 K, it had the wrong sign in four, and missed the measured coefficients by 9 to 177 μV/K. In later tests with the DFT code on ScAs and WSi₂, whose bands overlap by over 1 eV, it had the right signs, and missed their small coefficients by up to 7 μV/K. Our only test on a doped crystal whose bands overlap by over 0.1 eV in r²SCAN was Cu₃SbSe₄, which is really a semiconductor, and there it missed measured coefficients by up to 340 μV/K."}, "notes": ["BoltzTraP2 interpolated the bands from 246 k-points that symmetry leaves distinct, and misses further points near the edges by about 2 meV.", "Each mass is that of one parabolic band with as many holes and the same conductivity or Seebeck coefficient. Those are of the holes alone, and count the undoped crystal's own among them.", "The values without an axis are for grains of all orientations side by side.", "While one sign of carrier conducts, the coefficient depends on how the relaxation time changes with energy, and not on its length. The second set of values has scattering in proportion to the density of states, which in doped crystals missed measurements by more, nearly always falling short, and sometimes had the wrong sign. Among undoped semimetals it had the measured sign in CoSi, NbP, NbAs, TaAs and ScAs, but on r²SCAN's bands not in Fe₂VAl.", "Doping only moves the Fermi level in the static crystal's bands, which is crude at 10²¹ per cm³. Phonon drag and polarons are left out, and whether the crystal can be so doped or so heated isn't calculated."], "caution": "Some of these results are doubtful; see the notes after them.", "values": {"net_doping_per_cm3": [1e+18, 1e+19, 1e+20, 1e+21], "seebeck_coefficient_microvolt_per_K": {"300 K": [-7, -6, 5, 42], "600 K": [-31, -31, -23, 36], "900 K": [-45, -45, -40, 12]}, "seebeck_coefficient_with_scattering_by_density_of_states_microvolt_per_K": {"300 K": [-89, -91, -104, -132], "600 K": [-61, -62, -69, -114], "900 K": [-59, -59, -62, -88]}, "seebeck_coefficient_by_axis_microvolt_per_K": {"a": {"300 K": [-33, -32, -23, 34], "600 K": [-59, -58, -53, 6], "900 K": [-71, -71, -68, -26]}, "c": {"300 K": [49, 50, 58, 51], "600 K": [54, 55, 62, 87], "900 K": [58, 58, 65, 98]}}, "conductivity_over_relaxation_time_1e18_per_ohm_m_s": {"300 K": [12, 12, 12, 15], "600 K": [17, 17, 17, 17], "900 K": [23, 23, 22, 20]}, "conductivity_over_relaxation_time_by_axis_1e18_per_ohm_m_s": {"a": {"300 K": [12, 12, 12, 12], "600 K": [19, 19, 18, 16], "900 K": [27, 27, 26, 21]}, "c": {"300 K": [12, 12, 13, 21], "600 K": [12, 12, 13, 19], "900 K": [14, 14, 14, 19]}}, "undoped_seebeck_coefficient_microvolt_per_K": {"300 K": -7, "600 K": -31, "900 K": -45}, "undoped_seebeck_coefficient_with_scattering_by_density_of_states_microvolt_per_K": {"300 K": -89, "600 K": -61, "900 K": -59}, "undoped_seebeck_coefficient_by_axis_microvolt_per_K": {"a": {"300 K": -33, "600 K": -59, "900 K": -71}, "c": {"300 K": 48, "600 K": 54, "900 K": 58}}, "undoped_conductivity_over_relaxation_time_1e18_per_ohm_m_s": {"300 K": 12, "600 K": 17, "900 K": 23}, "undoped_conductivity_over_relaxation_time_by_axis_1e18_per_ohm_m_s": {"a": {"300 K": 12, "600 K": 19, "900 K": 27}, "c": {"300 K": 12, "600 K": 12, "900 K": 14}}, "undoped_carriers_of_each_sign_per_cm3": {"300 K": 1.5e+20, "600 K": 2.8e+20, "900 K": 4.5e+20}, "fermi_level_below_the_valence_band_top_eV": {"300 K": [0.01, 0.01, 0.02, 0.08], "600 K": [-0.04, -0.04, -0.03, 0.04], "900 K": [-0.09, -0.08, -0.07, 0.0]}, "conductivity_mass_in_electron_masses": {"300 K": [1.6, 1.6, 1.6, 2.5], "600 K": [2.9, 2.9, 2.9, 3.4], "900 K": [3.7, 3.7, 3.7, 3.9]}, "seebeck_mass_in_electron_masses": {"300 K": [3.1, 3.1, 3.1, 3.5], "600 K": [3.9, 3.9, 3.9, 4.1], "900 K": [4.0, 4.0, 4.0, 4.1]}, "highest_power_factor_over_relaxation_time_1e10_W_per_m_K2_s": {"300 K": 2.7, "600 K": 2.2, "900 K": 0.28}, "doping_at_that_power_factor_per_cm3": {"300 K": 1e+21, "600 K": 1e+21, "900 K": 1e+21}, "seebeck_coefficient_at_that_power_factor_microvolt_per_K": {"300 K": 42, "600 K": 36, "900 K": 12}, "overlap_of_these_bands_eV": 0.15}, "structure": {"cell": {"a": 7.694, "c": 14.803}, "sites": [["Ca", "4c", 0, 0, 0], ["Ca", "16l", 0.1794, 0.6794, 0.139], ["Ge", "4a", 0, 0, 0.25], ["Ge", "8h", 0.3825, 0.8825, 0]], "relaxed_in": "r²SCAN", "starting_structure": "a measured one from the Crystallography Open Database"}, "ground_state": {"method": "r²SCAN", "program": "dft", "energy_above_hull_meV_per_atom": 1, "magnetic_order": "none"}, "notes_on_the_results": {"notes": ["The undoped crystal's own electrons and holes change the coefficient by 10 μV/K or more up to 10²¹ per cm³ at 300 K, up to 10²¹ at 600 K and up to 10²¹ at 900 K, and the second set's often at heavier doping and lower temperature too. Those values, of which some even have their sign reversed, hang on the overlap, and on giving electrons and holes the same relaxation time. r²SCAN can close a real gap. HSE06 gives these bands no gap.", "The bands have an overlap of 0.15 eV, against an overlap of 0.15 eV without spin–orbit coupling. A narrow gap or an overlap can change much with the method, and these results with it.", "Within 0.3 eV of their top, the valence bands have maxima at a point near k = (0.3, 0, 0) (4 valleys), at the zone-boundary point k = (0.5, 0.5, 0) (2 valleys, 0.05 eV lower), at a point near k = (0.1, 0.1, 0) (4 valleys, 0.10 eV lower), at the zone-boundary point k = (0.5, 0.5, 0) (2 valleys, 0.13 eV lower) and further off at other points. Here k is in the reciprocal axes of the conventional cell. Valleys with a barrier of under 15 meV between them count as one.", "If the real crystal has a gap, even HSE06 may leave it too narrow or closed, since the structure was relaxed without one, which can move the bonds that set it.", "The undoped values hang on the overlap, and the coefficient above all on the assumption that electrons and holes have the same relaxation time.", "The highest power factor is sought among the dopings of 10¹⁷ to 10²¹ per cm³ that give the coefficient the carriers' own sign, and leave the Fermi level within 0.5 eV of the overlap. At 300, 600 and 900 K it is still rising at one of those limits. At 300, 600 and 900 K its coefficient is under 100 μV/K in size, so the carriers' own conduction of heat would leave a poor thermoelectric.", "The remaining notes are on the crystal's structure and ground state.", "The ground state's bands, in r²SCAN, touch or overlap only slightly, and that functional can close a real gap."]}, "run_times": {"this_property": ["r²SCAN+SOC single point with band energies, 4 runs (16 atoms, 147 k-points): from 32 s (bands at 18 k-points) to 2.2 min (bands at 138 k-points) on 16 vCPUs (AMD EPYC), summing to 5.3 min.", "BoltzTraP2, band interpolation and Boltzmann transport (16 atoms, 14 bands, 246 irreducible k-points): 10 s on 4 vCPUs (AMD EPYC).", "BoltzTraP2, band interpolation and search for valleys (16 atoms, 14 bands, 246 irreducible k-points): 7 s on 4 vCPUs (AMD EPYC).", "Together these used 86 vCPU-minutes."]}}